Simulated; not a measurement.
{"formula": "BeVSi2O6", "space_group": "C2/c", "property": "band gap", "method": {"name": "HSE06, without phonons or spin–orbit coupling", "program": "dft", "known_error": "In our tests on seven magnetic oxides of Ti or V, HSE06's gap was 0.9 to 2.2 eV wider than the measured one."}, "notes": ["Excitations within a partly filled d shell can absorb light far below this gap.", "Coordinates of k are in the reciprocal axes of the conventional cell.", "The remaining notes are on the crystal's structure and ground state.", "r²SCAN+U can choose the wrong magnetic order, or give one to a crystal that really has none."], "structure": {"cell": {"a": 9.446, "b": 9.209, "c": 5.209, "beta": 112.47}, "sites": [["Be", "4e", 0, 0.2013, 0.25], ["V", "4e", 0, 0.8959, 0.25], ["Si", "8f", 0.1898, 0.413, 0.6855], ["O", "8f", 0.0993, 0.2654, 0.5595], ["O", "8f", 0.1214, 0.0924, 0.1834], ["O", "8f", 0.1464, 0.4639, 0.9451]], "relaxed_in": "r²SCAN+U (U = 1 eV on V)", "starting_structure": "a calculated one from the Alexandria database"}, "values": {"band_gap_eV": 3.98, "gap_type": "indirect", "valence_top_at": "zone-boundary point k = (0, 1, 0)", "conduction_bottom_at": "Γ", "least_direct_gap_eV": 4.04, "least_direct_gap_at": "Γ", "sizes_of_the_largest_moments_within_atomic_spheres_μB": {"V": 2.26}}, "ground_state": {"method": "r²SCAN+U", "program": "dft", "energy_above_hull_meV_per_atom": 40, "band_gap_eV": 3.03, "magnetic_order": "antiferromagnetic"}, "run_times": {"this_property": ["HSE06 single point with band energies (20 atoms, 24 k-points, bands at 3 k-points, spin-polarised): 45 s on 16 vCPUs (Intel Xeon)."]}}